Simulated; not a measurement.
{"formula": "KAgPuBr6", "space_group": "P-31c", "property": "refractive index and optical absorption", "method": {"name": "r²SCAN+rVV10 by independent particles, moved to HSE06's gap, without excitons, local fields, phonons or spin–orbit coupling", "program": "dft", "known_error": "We have no test on magnets, and in our tests on 54 other crystals with direct gaps over 1.2 eV, it missed the refractive index measured below the gap by 3% on average."}, "notes": ["Spin–orbit coupling, which is left out, splits a partly filled f shell, and may change the gap and this spectrum markedly.", "The onsets share the error of HSE06's gap. We have no test on such magnets, and in our tests on four magnetic dioxides of actinides HSE06 missed the measured gap by 0.3 eV on average.", "The remaining notes are on the crystal's structure and ground state.", "A partly filled 5f shell has several states in r²SCAN, and a calculation can end in one that is up to 0.1 eV per atom above the lowest, with another gap and another ranking of the magnetic orders.", "r²SCAN puts the filled 5f levels of plutonium too high and the empty ones too low, so the real gap may be much wider than r²SCAN's, as it was by 1.5 to 2 eV in our tests of three dioxides.", "The ground state's two gaps alone don't show whether spin–orbit coupling has inverted the bands.", "r²SCAN+rVV10 can choose the wrong magnetic order, or give one to a crystal that really has none."], "caution": "Some of these results are doubtful; see the notes after them.", "values": {"refractive_index_at_long_wavelengths": 1.97, "electronic_permittivity": 3.87, "refractive_index_at_589_nm": 1.77, "refractive_index_at_589_nm_by_polarisation": {"across c": 1.73, "along c": 1.85}, "birefringence_at_long_wavelengths": 0.136, "birefringence_at_589_nm": 0.127, "abbe_number": null, "onset_of_direct_absorption_at_1_per_μm_eV": 1.48, "onset_above_band_gap_eV": 0.07, "onset_of_direct_absorption_at_10_per_μm_eV": 1.81, "direct_absorption_at_589_nm_per_μm": 0.023, "efficiency_of_an_ideal_solar_cell_0.5_μm_thick_by_direct_absorption_percent": 24.8}, "structure": {"cell": {"a": 7.201, "c": 13.796}, "sites": [["K", "2b", 0, 0, 0], ["Ag", "2c", "1/3", "2/3", 0.25], ["Pu", "2d", "2/3", "1/3", 0.25], ["Br", "12i", 0.0088, 0.369, 0.6326]], "relaxed_in": "r²SCAN+rVV10", "starting_structure": "a calculated one from the Alexandria database"}, "ground_state": {"method": "r²SCAN+rVV10", "program": "dft", "energy_above_hull_meV_per_atom": 32, "magnetic_order": "antiferromagnetic", "kind_of_order_is_decided_in_this_method": false}, "notes_on_the_results": {"notes": ["Every transition is moved up by 1.02 eV, which makes the least direct gap 1.48 eV, as in HSE06. The band gap in HSE06 is 1.41 eV, and without phonons nothing is absorbed between the two.", "The transition across r²SCAN+rVV10's least direct gap, at A, is forbidden or nearly so: its Kane energy 2|p|²/m is under 0.01 eV. No transition at that point up to 3.0 eV higher has a mean Kane energy of 1 eV.", "The polarisations' onsets lie close together: their spread, from where one reaches 1 per μm to where all do, is 0.05 eV.", "Up to 8 eV, the mean ε₂, smoothed by 0.1 eV, has 6 peaks, of which the lowest in energy and the most prominent are 1.8 at 1.9 eV, 1.6 at 5.2 eV, 2.6 at 6.0 eV and 3.3 at 7.6 eV.", "Light of 589 nm lies above the direct gap, so the index there is the real part of a complex one, which we haven't tested and which can change fast with the wavelength. The mean index rises by 0.1993 from 656 to 486 nm, for an Abbe number of 3.9, which doesn't count, since the crystal absorbs at or near those wavelengths.", "Sunlight (AM1.5G) offers 32.4 mA/cm² above the band gap of 1.41 eV, of which a film 500 nm thick on a mirror, with no reflection at its front, absorbs 24.4 by direct transitions. With only the radiative loss of a perfect absorber with that gap, a film's efficiency would be 24.8%. That is as uncertain as the absorption near the edge.", "The shift exceeds the gap that it corrects, so the strength of the absorption near the edge is uncertain. Where that absorption is strong, the index is uncertain too, even at long wavelengths. In a magnet one shift for all transitions is crude, and those within an ion's own shell, which colour many such crystals, are missing. Its magnetic order, with its orbitals, has less symmetry than the given structure, and so adds to any difference between polarisations. Domains, or warmth, would average that part out. With Pu, spin–orbit coupling could lower the edge by anything from almost nothing to about 1.2 eV, and no value from this spectrum is corrected for that. If p, d or f levels of Pu form a band edge, spin–orbit coupling mixes them, which can brighten a weak or forbidden transition, though not one that parity forbids. r²SCAN+rVV10 misplaces the f levels of Pu, so the transitions from or to them are unreliable.", "The order of its spins splits polarisations that the given structure makes alike, so the spread of the onsets is unsure, and the birefringence may owe something to that order.", "The remaining notes are on the crystal's structure and ground state.", "The ground state's moments on plutonium are the spins alone, without the orbital moments that spin–orbit coupling brings. The real moments on plutonium, and their order, may be quite different, or they may vanish.", "The magnetic order is undecided, since the lowest states are too close to rank with confidence.", "A distortion to a lower symmetry strains the crystal by up to 1.1% and shifts atoms by up to 0.05 Å, which is averaged out in the structure that is given."]}, "run_times": {"this_property": ["HSE06 single point with band energies, 2 runs (18 atoms, 12 k-points, bands at 7 k-points, spin-polarised): 17 to 29 min each on 32 vCPUs (Intel Xeon).", "PBEsol+U single point, 2 runs (18 atoms, 4 k-points, spin-polarised): 31 to 59 s each on 4 vCPUs (Intel Xeon).", "PBEsol+U single point (18 atoms, 4 k-points, spin-polarised): 75 s on 16 vCPUs (AMD EPYC).", "PBEsol+U search for the lowest filling of the orbitals (18 atoms, 4 k-points, spin-polarised, light settings): 4.1 min on 4 vCPUs (Intel Xeon).", "r²SCAN+rVV10 single point with independent-particle optics, 2 runs (18 atoms, 80 k-points, spin-polarised): 10 min (1 k-point for the optics, 49 empty bands) and 67 min (130 empty bands, k·p interpolation between the k-points) on 16 vCPUs (Intel Xeon).", "Together these used 46 vCPU-hours."]}}